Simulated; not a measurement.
{"title": "A matched pair for the selective deposition of SiO₂: SiH(NMe₂)₃, with SiMe₃(NMe₂) as the inhibitor, on Ru(0001) and on SiO₂", "precursor": "SiH(NMe₂)₃ [tris(dimethylamino)silane]", "inhibitor": "SiMe₃(NMe₂) [(dimethylamino)trimethylsilane]", "co-reactant": "H₂O [water]", "series": ["Selective deposition: SiH(NMe₂)₃ [tris(dimethylamino)silane], after SiMe₃(NMe₂) [(dimethylamino)trimethylsilane], on two surfaces. The first is each member in turn, and the second is amorphous SiO₂ with 4.1 OH per nm²", "Selective deposition: each precursor, after SiMe₃(NMe₂) [(dimethylamino)trimethylsilane], on two surfaces. The first is bare Ru(0001), and the second is amorphous SiO₂ with 4.1 OH per nm²"], "method": "Plane-wave PAW DFT, on periodic slabs. Learned potentials quenched any glass and proposed the poses and paths, and r²SCAN+rVV10 refined the lowest, so it gives the structures, bond lengths and charges. The other functionals' energies are single points on those structures, with hybrids only where the slab has a gap. A lower pose or path may exist, and only a few sorts of first reaction were searched. On a layer those were up to three sorts at what is left of the surface, and one attack on the inhibitor.", "known_errors": "Such calculations failed our test of whether they predict a measured selectivity. A kinetic rule, which we fixed beforehand, turned their energies into a call of growth on one surface, on the other, or with no selectivity. It was right for 22 of 50 published cases (44%), where always saying “no selectivity” is right for 25. Of the 25 selective cases it got 6 and had 3 backwards, and it called 9 of the other 25 selective. Where all the functionals agreed it was right for 19 of 38. On 24 further cases it got 11, as does that same guess. This tests the slabs, the energies and that rule together, and says nothing of any one energy's accuracy. The simpler comparisons of rates that are given here weren't tested themselves, and neither they nor the methods' agreement should be read as a forecast of whether or where a film grows. Each surface is one small, ideal patch, which is taken to stay as it is. A rate is that of the most reactive site that was found, however scarce, so a face with few such sites can seem as reactive as one with many. Steps, grain boundaries, dirt, later reactions, the precursor's decomposition in the gas and the growth of nuclei are left out, so a ratio of first steps' rates isn't a film's selectivity. This method's transition states missed our check against measurements: r²SCAN+rVV10 put 18 of 19, mostly of small molecules on silicon and metals, lower against the gas than experiments do, and was off by 0.38 eV on average (76% of their mean size, or 3.7 decades in a rate at 250 °C), and rev-vdW-DF2 by 0.30 eV (59%). A second check judged r²SCAN+rVV10's mean errors by pass marks that we fixed beforehand. Its measurements are mostly of small molecules, and its desorptions mostly of weakly bound ones, near 200 K. The 55 free-energy barriers to desorption from metals were 22% off, mostly too high, which passes, but is no better than guessing one value for all (rev-vdW-DF2 was 30% off, mostly too low, and misses). Without Au and Ag r²SCAN+rVV10's error is 32%, which would miss. The 31 on bare oxides and graphite were 18% off, which passes (rev-vdW-DF2 was 29% off, and misses). The 20 prefactors of desorption were 1.5 decades off, mostly too high, which only just passes, but is no better than guessing one value for all. The 16 free-energy barriers to a first reaction on metals were 26% off, mostly too low, which misses (rev-vdW-DF2 was 26% off, mostly too low, and misses). The 14 free-energy barriers to a layer's decomposition on metals were 51% off, mostly too high, which misses, and is no better than guessing one value for all (rev-vdW-DF2 was 50% off, and misses). The worst was four times too high, in a perfect layer that left its fragments no free site, and 3 more layers gave no value. The 10 chances that a precursor reacts at a collision were 4.2 decades off, too high in 8, which misses, and is no better than guessing one value for all (rev-vdW-DF2 was 4.0 decades off, too high in 8, and misses). About half of those references are our estimates from the dose that saturates a face, whereas the calculation is for its best site. The 12 chances that H₂ or CH₄ reacts at a collision with a metal were 1.6 decades off, too high in 12, which passes (rev-vdW-DF2 was 1.0 decades off, too high in 10, and passes). The 43 full layers' densities were 27% off, which misses. On metals the outcome was right for 42 of 43 molecules that react on heating, and 18 of 27 that leave whole, which misses. Another 5 of its slowest cases hadn't ended. No rate was checked for a precursor of Mo, Ru or Hf, on a native oxide, or for any precursor on a layer. The SiO₂ slab isn't in its lowest form. The values here count from the slab as it was prepared, unless they say otherwise.", "definitions": "Energies are electronic ones, in eV, with no zero-point term. A binding energy, a top and a reaction energy count from the surface and the molecule apart, and are negative where they lie lower. A reaction's top is its highest saddle, or what stands in for one, and its products may lie higher still. Its barrier is that top above the whole molecule's bound state, as it's given. No barrier was searched between that state and the gas or a path's start, so the desorption barrier is taken as the binding's size. A reaction's values are those of the site where its path was followed, and its product may lie lower at another. A table of the fastest reaction's rates takes each method's own fastest at each temperature. But on a layer each reaction's way in from the gas was followed too, and gives the top where it's the harder step. A layer's loss counts from the intact layer, with any co-reactant apart. It's that of one of the better-held molecules, so a weaker one may go sooner, and the last ones later. A method that has no value for it is given r²SCAN+rVV10's in the fates. Those and the uptakes are a freshly dosed layer's, before any co-reactant. A star marks what is bound to the surface, and ·H a molecule or ligand that has taken up a hydrogen.", "rates": {"about": "Rates are by transition-state theory, from each named method's energies on r²SCAN+rVV10's structures, with a value for each temperature. The spread is the range of the methods' logarithms. rev-vdW-DF2 and optB88-vdW are close kin, so their agreement shows little. Gases are ideal, with their translation, rigid rotation, symmetry number and spin. Calculated vibrations are r²SCAN+rVV10's harmonic ones, of the whole molecule and of the surface's light atoms that it engages. A small imaginary one counts as real, and any under 50 cm⁻¹ is raised to that. Estimated vibrations come from a rule of ours, which turns a gas's rigid motions into soft vibrations and is fitted to calculated ones, so their prefactors are only typical ones. On 919 calculated states, most of them outside that fit, it misses the free energy's thermal part by 12% on average (about 13-fold in a rate at 280 °C), and by far more with bulky ligands, so it's shifted to match a like calculated state where there is one. For a bulky precursor that is bonded or reacting on an insulator's layer, that shift instead comes from fits of ours to how tightly its structure is held, made on about 4,000 calculated states. With each face left out in turn, they miss those states' thermal part by 5% on average (about threefold in a rate at 250 °C). They're less sure in the most crowded states, and at a top that is no saddle. On a conductor's layer the same fits are used, and are less sure, since they were made on insulators. They're corrected there by half of their mean miss on the clean face, for that precursor or else for others. Every site is taken to cover 0.2 nm², to match the calculated one, to ignore its neighbours and to trap each molecule that strikes it while it's empty. Desorption follows from that by detailed balance. “At once” marks a constant over kT/h, about 10¹³ s⁻¹, where this theory fails and no spread is given. A reaction's rate is how fast an unreacted site is converted for good, if that were its only reaction. A product can fall back until its by-product leaves, or until a further step uses it up, which is assumed to take a second. Only the time that a site spends unreacted is counted, so a rate can exceed that step's. A reaction with no barrier, whose product lies below the bound molecule, is taken straight from the gas, with no wait as that molecule, so its rate is an upper limit. A layer's group that leaves as a molecule counts as lost only once it's in the gas. An H atom that splits off an arriving molecule on a metal is assumed not to return. The rate includes the wait for a molecule, so it can't exceed the collisions, and methods that all reach that limit may still differ on the barrier. Tunnelling, other conformers and a weakly bound molecule's free gliding are left out, so the spread isn't the whole error. These are single steps on an ideal face, and not rates of growth.", "celsius": [150, 250, 350], "pressures_Pa": {"precursor": 10, "inhibitor": 100, "co-reactant": 100}}, "surfaces": {"Ru(0001)": {"is": "bare Ru(0001)", "work_function_eV": {"r²SCAN+rVV10": 5.15}}, "SiO₂": {"is": "amorphous SiO₂ with 4.1 OH per nm²", "note": "This is one patch of 1.5 nm² of one glass, whose sites differ from each other and from other patches'. It has strained small rings, and hollows about 5 Å deep.", "slab's_band_edges_from_the_vacuum_eV": {"r²SCAN+rVV10": {"highest_filled": -8.15, "lowest_empty": -1.93}, "HSE06-D3(BJ)": {"highest_filled": -9.09, "lowest_empty": -1.75}}}}, "precursor_on_the_clean_surfaces": {"Ru(0001)": {"whole_molecule": {"held_by": "3 bonds between its N and the face's Ru", "shortest_distances_Å": {"its N to the face's Ru": 2.23}, "its_most_stretched_bond": "Si–N, by 5%", "bader_charge_of_the_bound_molecule_e": -0.01, "binding_energy_eV": {"r²SCAN+rVV10": -2.13, "rev-vdW-DF2": -1.63, "optB88-vdW": -1.58, "spread": "0.55 eV (26%)"}, "vibrations": "calculated", "desorption": {"log10_prefactor_per_second_at_250_C": 21.6, "log10_rate_constant_per_second": {"r²SCAN+rVV10": [-3.0, 1.7, 4.9], "rev-vdW-DF2": [3.0, 6.6, 9.0], "optB88-vdW": [3.5, 7.0, 9.3], "spread": [6.5, 5.3, 4.4]}}}, "fastest_reaction_by_r²SCAN+rVV10_at_250_C": {"equation": "SiH(NMe₂)₃ → Si(NMe₂)₃* + H*", "doubts": ["Some of these results are doubtful; see the notes after them."], "sort": "scission of its Si–H bond", "bader_charge_of_the_gas's_atoms_at_its_end_e": -0.11, "reaction_energy_eV": {"r²SCAN+rVV10": -3.76, "rev-vdW-DF2": -3.2, "optB88-vdW": -3.07, "spread": "0.69 eV (18%)"}, "vibrations": "calculated", "notes_on_the_results": {"doubts": ["No barrier was found on the path to its product, so its rate is an upper limit."]}}}, "SiO₂": {"cell": "1.45 nm², 101 atoms before the gas, 1×1 k-points and 540 eV", "whole_molecule": {"held_by": "2 hydrogen bonds between its N and the face's H", "shortest_distances_Å": {"its N to the face's H": 1.69}, "bader_charge_of_the_bound_molecule_e": 0.16, "binding_energy_eV": {"r²SCAN+rVV10": -1.26, "rev-vdW-DF2": -1.2, "optB88-vdW": -1.51, "HSE06-D3(BJ)": -1.34, "ωB97M-V": -1.24, "spread": "0.31 eV (25%)"}, "vibrations": "calculated", "desorption": {"log10_prefactor_per_second_at_250_C": 19.8, "log10_rate_constant_per_second": {"r²SCAN+rVV10": [6.1, 8.7, 10.5], "rev-vdW-DF2": [6.8, 9.3, 11.0], "optB88-vdW": [3.2, 6.4, 8.5], "HSE06-D3(BJ)": [5.2, 8.0, 9.9], "ωB97M-V": [6.4, 9.0, 10.7], "spread": [3.6, 2.9, 2.5]}}}, "fastest_reaction_by_r²SCAN+rVV10_at_250_C": {"equation": "O–H* + SiH(NMe₂)₃ → O–SiH(NMe₂)₂* + HNMe₂", "sort": "exchange of its NMe₂ with the face's O–H", "lengths_at_its_top_Å": {"O–H, parting": 1.69, "H–N, forming": 1.01, "Si–O, forming": 1.83}, "desorption_barrier_of_the_by_product_eV": {"r²SCAN+rVV10": 0.26, "rev-vdW-DF2": 0.21, "optB88-vdW": 0.32, "HSE06-D3(BJ)": 0.24, "ωB97M-V": 0.27, "spread": "0.11 eV (42%)"}, "vibrations": "calculated", "log10_prefactor_per_second_at_250_C": 12.4}, "other_reactions": [{"equation": "O–H* + SiH(NMe₂)₃ → O–Si(NMe₂)₃* + H₂", "r²SCAN+rVV10": {"the_same_with_the_product_settled_to_a_lower_form_which_the_rates_do_not_use_eV": -1.94}}]}}, "inhibitor_on_the_clean_surfaces": {"Ru(0001)": {"whole_molecule": {"held_by": "1 bond between its N and the face's Ru", "shortest_distances_Å": {"its N to the face's Ru": 2.35}, "its_most_stretched_bond": "Si–N, by 5%", "bader_charge_of_the_bound_molecule_e": 0.03, "binding_energy_eV": {"r²SCAN+rVV10": -1.45, "rev-vdW-DF2": -1.1, "optB88-vdW": -1.15, "spread": "0.35 eV (24%)"}, "vibrations": "calculated", "desorption": {"log10_prefactor_per_second_at_250_C": 18.7, "log10_rate_constant_per_second": {"r²SCAN+rVV10": [1.7, 5.0, 7.2], "rev-vdW-DF2": [5.9, 8.4, 10.0], "optB88-vdW": [5.3, 7.9, 9.6], "spread": [4.2, 3.4, 2.8]}}}, "fastest_reaction_by_r²SCAN+rVV10_at_250_C": {"equation": "SiMe₃(NMe₂) → C₅H₁₄NSi* + H*, by C–H scission", "doubts": ["Some of these results are doubtful; see the notes after them."], "sort": "scission of one of its C–H bonds", "lengths_at_its_top_Å": {"C–H, parting": 1.45}, "bader_charge_of_the_gas's_atoms_at_its_end_e": -0.6, "reaction_energy_eV": {"r²SCAN+rVV10": -2.25, "rev-vdW-DF2": -1.81, "optB88-vdW": -1.68, "spread": "0.57 eV (25%)"}, "vibrations": "calculated", "log10_prefactor_per_second_at_250_C": 12.0, "notes_on_the_results": {"doubts": ["Its reaction energy is that of a lower form of the product, to which no way was calculated."]}}, "other_reactions": [{"equation": "SiMe₃(NMe₂) → SiMe₃* + NMe₂*", "doubts": ["Some of these results are doubtful; see the notes after them."], "r²SCAN+rVV10": {"reaction_energy_eV": -2.14}, "notes_on_the_results": {"doubts": ["No path was found.", "On its path the molecule comes near its periodic image, so the values include that contact.", "Its reaction energy is that of a lower form of the product, to which no way was calculated."]}}]}, "SiO₂": {"cell": "1.45 nm², 101 atoms before the gas, 1×1 k-points and 540 eV", "whole_molecule": {"held_by": "1 hydrogen bond between its N and the face's H", "shortest_distances_Å": {"its N to the face's H": 1.61}, "its_most_stretched_bond": "Si–N, by 3%", "bader_charge_of_the_bound_molecule_e": 0.12, "binding_energy_eV": {"r²SCAN+rVV10": -1.08, "rev-vdW-DF2": -1.06, "optB88-vdW": -1.3, "HSE06-D3(BJ)": -1.18, "ωB97M-V": -1.06, "spread": "0.24 eV (22%)"}, "vibrations": "calculated", "desorption": {"log10_prefactor_per_second_at_250_C": 18.4, "log10_rate_constant_per_second": {"r²SCAN+rVV10": [6.5, 8.8, 10.3], "rev-vdW-DF2": [6.8, 9.0, 10.5], "optB88-vdW": [4.0, 6.7, 8.6], "HSE06-D3(BJ)": [5.4, 7.9, 9.6], "ωB97M-V": [6.9, 9.1, 10.6], "spread": [2.9, 2.4, 2.0]}}}, "fastest_reaction_by_r²SCAN+rVV10_at_250_C": {"equation": "O–H* + SiMe₃(NMe₂) → O–SiMe₃* + HNMe₂", "doubts": ["Some of these results are doubtful; see the notes after them."], "sort": "exchange of its NMe₂ with the face's O–H", "lengths_at_its_top_Å": {"O–H, parting": 2.16, "H–N, forming": 1.02, "Si–O, forming": 1.93}, "reaction_energy_with_the_by_product_in_the_gas_eV": {"r²SCAN+rVV10": -0.99, "rev-vdW-DF2": -0.92, "optB88-vdW": -1.02, "HSE06-D3(BJ)": -1.01, "ωB97M-V": -1.0, "spread": "0.10 eV (10%)"}, "desorption_barrier_of_the_by_product_eV": {"r²SCAN+rVV10": 0.51, "rev-vdW-DF2": 0.47, "optB88-vdW": 0.66, "HSE06-D3(BJ)": 0.54, "ωB97M-V": 0.54, "spread": "0.19 eV (37%)"}, "vibrations": "calculated", "log10_prefactor_per_second_at_250_C": 12.1, "notes_on_the_results": {"doubts": ["An approximate top stands in for its transition state, so its rate is rough.", "Its top is a saddle that a separate search of ours found, and wasn't converged again here."]}}}}, "inhibitor_layers": {"Ru(0001)": {"form": "a layer of SiC₅H₁₄N from SiMe₃(NMe₂), held by C–Ru and N–Ru bonds (SiMe₃(NMe₂) → SiC₅H₁₄N* + ½ H₂)", "molecules_in_the_cell": 3, "molecules_per_nm2": 1.9, "height_Å": 5.4, "bonds_to_the_face": {"C–Ru": {"for_each_molecule": 3.0, "mean_Å": 2.33}, "N–Ru": {"for_each_molecule": 1.0, "mean_Å": 2.34}}, "share_of_the_face_hidden_from_above": 0.8, "widest_opening_from_above_Å": 1.8, "widest_opening_with_one_missing_Å": 7.6, "energy_of_adding_the_first_eV": {"r²SCAN+rVV10": -1.65, "rev-vdW-DF2": -1.35, "optB88-vdW": -1.29, "spread": "0.36 eV (22%)"}, "loss_by_heat": {"equation": "C₅H₁₄NSi* → CH₂* + C₄H₁₂NSi*", "doubts": ["Only the scission of one of each molecule's Si–C bonds was searched. Its other bonds may part far sooner.", "Some of these results are doubtful; see the notes after them."], "reaction_energy_eV": {"r²SCAN+rVV10": -0.73, "rev-vdW-DF2": -0.68, "optB88-vdW": -0.59, "spread": "0.14 eV (19%)"}, "vibrations": "calculated and estimated", "log10_rate_of_crossing_its_top_per_molecule_per_second": {"r²SCAN+rVV10": [10.1, 10.6, 11.0], "rev-vdW-DF2": [10.3, 10.8, 11.1], "optB88-vdW": [9.4, 10.1, 10.5], "spread": [0.9, 0.7, 0.6]}, "notes_on_the_results": {"doubts": ["By r²SCAN+rVV10 at 250 °C its product mostly falls back, so its rate of crossing is an upper limit on its decomposing by this path.", "Another proposed path, which might be lower, came to nothing in DFT.", "In C₅H₁₄NSi* → CH₂* + C₄H₁₂NSi* nothing was followed to the gas. Its products were reached by no joined path, and may still lie far above their lowest places. So the molecule may decompose nearly as fast as it crosses that top.", "Its reaction energy is that of a lower form of the product, to which no way was calculated."]}}, "loss_by_H₂O": {"equation": "C₅H₁₄NSi* + H₂O → SiMe₃(NMe₂) + OH*", "doubts": ["Some of these results are doubtful; see the notes after them."], "reaction_energy_with_the_by_product_in_the_gas_eV": {"r²SCAN+rVV10": 0.86, "rev-vdW-DF2": 0.68, "optB88-vdW": 0.64, "spread": "0.22 eV (26%)"}, "the_same_with_the_product_settled_to_a_lower_form_which_the_rates_do_not_use_eV": {"r²SCAN+rVV10": 0.73, "rev-vdW-DF2": 0.61, "optB88-vdW": 0.6, "spread": "0.13 eV (18%)"}, "vibrations": "calculated", "log10_rate_per_molecule_per_second": {"r²SCAN+rVV10": [-1.7, -0.8, -0.2], "rev-vdW-DF2": [-3.2, -2.1, -1.3], "optB88-vdW": [-2.2, -1.3, -0.6], "spread": [1.5, 1.3, 1.1]}, "notes_on_the_results": {"doubts": ["The layer is crowded, in that its weakest molecule gains 0.4 eV less than a lone one in r²SCAN+rVV10. Any one molecule's loss can relieve that, so a fast loss may only thin the layer."]}}}, "SiO₂": {"form": "a layer of SiC₃H₉ from SiMe₃(NMe₂), held by Si–O bonds, in place of some of the face's H (SiMe₃(NMe₂) + H* → SiC₃H₉* + C₂H₇N)", "molecules_in_the_cell": 4, "molecules_per_nm2": 2.8, "height_Å": 3.1, "bonds_to_the_face": {"Si–O": {"for_each_molecule": 1.0, "mean_Å": 1.67}}, "share_of_the_face_hidden_from_above": 0.79, "widest_opening_from_above_Å": 3.2, "widest_opening_with_one_missing_Å": 5.1, "face's_protons_left_in_the_cell": {"O–H": 2}, "energy_of_adding_the_first_eV": {"r²SCAN+rVV10": -1.06, "rev-vdW-DF2": -0.97, "optB88-vdW": -1.11, "HSE06-D3(BJ)": -1.12, "ωB97M-V": -1.06, "spread": "0.15 eV (14%)"}, "loss_by_heat": {"equation": "C₃H₉OSi* + H* → C₃H₁₀OSi", "doubts": ["Some of these results are doubtful; see the notes after them."], "reaction_energy_with_the_by_product_in_the_gas_eV": {"r²SCAN+rVV10": 2.16, "rev-vdW-DF2": 1.95, "optB88-vdW": 2.21, "HSE06-D3(BJ)": 2.31, "ωB97M-V": 2.17, "spread": "0.36 eV (17%)"}, "vibrations": "calculated and estimated", "log10_rate_per_molecule_per_second": {"r²SCAN+rVV10": [-5.6, -1.4, 1.1], "rev-vdW-DF2": [-3.7, -0.4, 1.9], "optB88-vdW": [-6.0, -1.5, 1.2], "HSE06-D3(BJ)": [-7.2, -2.5, 0.2], "ωB97M-V": [-5.7, -1.7, 0.8], "spread": [3.5, 2.1, 1.7]}, "notes_on_the_results": {"doubts": ["Its top has no imaginary vibration among the atoms that were moved, so it's very flat, or needs more of the face to move.", "A path with a saddle 0.28 eV lower was passed over, for its poorer product or its other stages.", "The step C₃H₉OSi* + H* → C₃H₁₀OSi uses up a cell's 2 remaining acidic H, so by itself it can take at most 2 of its 4 molecules, and only thins the layer.", "The layer is crowded, in that its weakest molecule gains 0.4 eV less than a lone one in r²SCAN+rVV10. Any one molecule's loss can relieve that, so a fast loss may only thin the layer."]}}, "loss_by_H₂O": {"equation": "C₃H₉Si* + H₂O → C₃H₁₀OSi + H*", "doubts": ["Some of these results are doubtful; see the notes after them."], "reaction_energy_with_the_by_product_in_the_gas_eV": {"rev-vdW-DF2": 0.29, "optB88-vdW": 0.51, "HSE06-D3(BJ)": 0.46, "ωB97M-V": 0.45}, "vibrations": "calculated", "log10_rate_per_molecule_per_second": {"rev-vdW-DF2": [-12.5, -9.8], "HSE06-D3(BJ)": [-14.0, -11.0, -9.0], "ωB97M-V": [-13.4, -10.5, -8.6]}, "notes_on_the_results": {"doubts": ["The layer is crowded, in that its weakest molecule gains 0.4 eV less than a lone one in r²SCAN+rVV10. Any one molecule's loss can relieve that, so a fast loss may only thin the layer."]}}}}, "precursor_on_a_full_layer": {"Ru(0001)": {"note": "These take the layer as given, though r²SCAN+rVV10 doesn't show it to stay at 150 or 250 or 350 °C.", "cell": "1.57 nm², with 163 atoms in the slab and its layer, 2×2 k-points and a cutoff of 510 eV", "whole_molecule": {"held_by": "no bond or hydrogen bond, going by distances", "shortest_distances_Å": {"its Si to an inhibitor's H": 2.91}, "height_of_its_Si_above_the_undisturbed_layer's_highest_heavy_atom_Å": 2.2, "bader_charge_of_the_bound_molecule_e": 0.01, "binding_energy_eV": {"r²SCAN+rVV10": -0.58, "rev-vdW-DF2": -0.51, "optB88-vdW": -0.71, "spread": "0.20 eV (34%)"}, "vibrations": "estimated", "desorption": {"log10_rate_constant_per_second": {"r²SCAN+rVV10": [12.8, "at once", "at once"], "rev-vdW-DF2": ["at once", "at once", "at once"], "optB88-vdW": [11.2, 12.6, "at once"]}}}}, "SiO₂": {"note": "These take the layer as given, though r²SCAN+rVV10 doesn't show it to stay at 350 °C.", "cell": "1.45 nm², with 149 atoms in the slab and its layer, 1×1 k-points and a cutoff of 540 eV", "not_searched": ["The clean face's reaction O–H* + SiH(NMe₂)₃ → O–Si(NMe₂)₃* + H₂ wasn't searched here."], "whole_molecule": {"held_by": "no bond or hydrogen bond, going by distances", "shortest_distances_Å": {"its H to an inhibitor's H": 2.25}, "height_of_its_Si_above_the_undisturbed_layer's_highest_heavy_atom_Å": 1.4, "bader_charge_of_the_bound_molecule_e": 0.01, "binding_energy_eV": {"r²SCAN+rVV10": -0.62, "rev-vdW-DF2": -0.56, "optB88-vdW": -0.85, "HSE06-D3(BJ)": -0.67, "ωB97M-V": -0.73, "spread": "0.29 eV (47%)"}, "vibrations": "estimated", "desorption": {"log10_rate_constant_per_second": {"r²SCAN+rVV10": [12.2, "at once", "at once"], "rev-vdW-DF2": ["at once", "at once", "at once"], "optB88-vdW": [9.5, 11.2, 12.3], "HSE06-D3(BJ)": [11.7, 13.0, "at once"], "ωB97M-V": [11.0, 12.4, "at once"]}}}, "fastest_reaction_by_r²SCAN+rVV10_at_250_C": {"equation": "O–H* + SiH(NMe₂)₃ → O–SiH(NMe₂)₂* + HNMe₂", "doubts": ["Some of these results are doubtful; see the notes after them."], "sort": "exchange of its NMe₂ with the face's O–H", "lengths_at_its_top_Å": {"O–H, parting": 1.96, "H–N, forming": 1.03, "Si–O, forming": 2.35}, "desorption_barrier_of_the_by_product_eV": "The products lie under 0.1 eV higher apart than where the path ended, which may be a strained state.", "vibrations": "estimated", "log10_prefactor_per_second_at_250_C": 9.5, "notes_on_the_results": {"doubts": ["Its saddle wasn't followed down to the reactants and the products.", "At its path's end the by-product is still bonded to a five-fold atom, so that is only an intermediate, and a higher saddle may follow."]}}, "other_reactions": [{"equation": "O–[C₃H₉Si]* + SiH(NMe₂)₃ → O–SiH(NMe₂)₂* + [C₃H₉Si]NMe₂, where the inhibitor's group is in square brackets"}]}}, "precursor_on_a_layer_with_one_molecule_missing": {"Ru(0001)": {"note": "These take the layer as given, though r²SCAN+rVV10 doesn't show it to stay at 150 or 250 or 350 °C.", "cell": "1.57 nm², with 142 atoms in the slab and its layer, 2×2 k-points and a cutoff of 510 eV", "not_searched": ["No further reaction was searched, since in the learned potential the precursor reacts freely with the face itself."], "whole_molecule": {"held_by": "bonding of its H to the face's Ru", "shortest_distances_Å": {"its H to the face's Ru": 1.77}, "height_of_its_Si_above_the_undisturbed_layer's_highest_heavy_atom_Å": -1.2, "bader_charge_of_the_bound_molecule_e": 0.05, "binding_energy_eV": {"r²SCAN+rVV10": -1.61, "rev-vdW-DF2": -1.29, "optB88-vdW": -1.55, "spread": "0.32 eV (20%)"}, "vibrations": "estimated", "desorption": {"log10_prefactor_per_second_at_250_C": 18.9, "log10_rate_constant_per_second": {"r²SCAN+rVV10": [0.7, 4.2, 6.6], "rev-vdW-DF2": [4.6, 7.3, 9.2], "optB88-vdW": [1.4, 4.8, 7.0], "spread": [3.9, 3.1, 2.6]}}}, "fastest_reaction_by_r²SCAN+rVV10_at_250_C": {"equation": "SiH(NMe₂)₃ → Si(NMe₂)₃* + H*", "doubts": ["Some of these results are doubtful; see the notes after them."], "sort": "scission of its Si–H bond", "reaction_energy_eV": {"r²SCAN+rVV10": -2.77, "rev-vdW-DF2": -2.27, "optB88-vdW": -2.42, "spread": "0.50 eV (18%)"}, "vibrations": "estimated", "notes_on_the_results": {"doubts": ["No barrier was found on the path to its product, so its rate is an upper limit.", "That nothing hinders its way from the gas is the learned potential's finding alone.", "Its product is a lower form that another search met, perhaps at another place, and no path to that form was searched."]}}, "other_reactions": [{"equation": "SiH(NMe₂)₃ → its products* (Si–H parted)", "doubts": ["Some of these results are doubtful; see the notes after them."], "r²SCAN+rVV10": {"reaction_energy_eV": -2.77}, "notes_on_the_results": {"doubts": ["No barrier was found.", "That nothing hinders its way from the gas is the learned potential's finding alone."]}}]}, "SiO₂": {"note": "These take the layer as given, though r²SCAN+rVV10 doesn't show it to stay at 350 °C.", "cell": "1.45 nm², with 137 atoms in the slab and its layer, 1×1 k-points and a cutoff of 540 eV", "not_searched": ["The clean face's reaction O–H* + SiH(NMe₂)₃ → O–Si(NMe₂)₃* + H₂ wasn't searched here."], "whole_molecule": {"held_by": "no bond or hydrogen bond, going by distances", "shortest_distances_Å": {"its H to an inhibitor's H": 2.17}, "height_of_its_Si_above_the_undisturbed_layer's_highest_heavy_atom_Å": 0.5, "bader_charge_of_the_bound_molecule_e": 0.02, "binding_energy_eV": {"r²SCAN+rVV10": -0.7, "rev-vdW-DF2": -0.63, "optB88-vdW": -0.98, "HSE06-D3(BJ)": -0.76, "ωB97M-V": -0.81, "spread": "0.35 eV (50%)"}, "vibrations": "estimated", "desorption": {"log10_prefactor_per_second_at_250_C": 18.3, "log10_rate_constant_per_second": {"r²SCAN+rVV10": [11.3, 12.7, "at once"], "rev-vdW-DF2": [12.1, "at once", "at once"], "optB88-vdW": [8.0, 10.0, 11.3], "HSE06-D3(BJ)": [10.6, 12.1, 13.1], "ωB97M-V": [10.1, 11.7, 12.7], "spread": [4.1, null, null]}}}, "fastest_reaction_by_r²SCAN+rVV10_at_250_C": {"equation": "O–H* + SiH(NMe₂)₃ → O–SiH(NMe₂)₂* + HNMe₂", "doubts": ["Some of these results are doubtful; see the notes after them."], "sort": "exchange of its NMe₂ with the face's O–H", "lengths_at_its_top_Å": {"O–H, parting": 1.62, "H–N, forming": 1.06, "Si–O, forming": 2.34}, "reaction_energy_with_the_by_product_in_the_gas_eV": {"r²SCAN+rVV10": -0.89, "rev-vdW-DF2": -0.79, "optB88-vdW": -1.06, "HSE06-D3(BJ)": -0.93, "ωB97M-V": -0.97, "spread": "0.27 eV (30%)"}, "desorption_barrier_of_the_by_product_eV": "The products lie under 0.1 eV higher apart than where the path ended, which may be a strained state.", "vibrations": "calculated and estimated", "log10_prefactor_per_second_at_250_C": 11.3, "notes_on_the_results": {"doubts": ["Its saddle wasn't followed down to the reactants and the products.", "At its path's end the by-product is still bonded to a five-fold atom, so that is only an intermediate, and a higher saddle may follow."]}}, "other_reactions": [{"equation": "O–[C₃H₉Si]* + SiH(NMe₂)₃ → O–SiH(NMe₂)₂* + [C₃H₉Si]NMe₂, where the inhibitor's group is in square brackets", "r²SCAN+rVV10": {"reaction_energy_with_the_by_product_in_the_gas_eV": -0.01}}]}}, "comparison": {"about": "These are calculated steps on ideal slabs, and no forecast of whether or where a film grows, even where the methods agree. A rule that we built on such steps called 22 of 50 published cases of selective deposition rightly (44%), where always saying “no selectivity” gets 25. What follows comes from the same states as the rates above. The precursor's uptake is how often an empty site gains it for at least a second. Where the bound molecule stays that long, every collision is assumed to count, less any that a calculated saddle before that state turns back. Otherwise it's the collisions times the chance of its likeliest reaction that leaves its central atom there. It has a range where a product can fall back or carry that atom off, or where the whole molecule, if it ignored its neighbours, would fill most sites but leaves within a second, as the further step that uses that state up takes a second or no time. Where r²SCAN+rVV10 has a by-product leave within that second, its calculated exit is the further step, and gives no range. By our own criterion the inhibitor stays where a lone molecule takes the layer's form within 100 s at 100 Pa, and then can't return to the gas within a second. A form that loses an H to a metal, or an acidic one to a bare metallic nitride's N or a metal's adsorbed O (whose hop to the metal is assumed), stays instead unless it's over 0.2 eV uphill in free energy, with that H adsorbed or gone as H₂ at 0.1 Pa, and always where we lack the H's energy. The layer is then taken to be complete, unless heat removes one of its molecules, or takes one over the top of a scission on a metal (other than a β hydrogen's), within a second, which may only thin it, and the precursor then has no rate. Nor has it where a form that wouldn't last crosses such a top, or loses one of two fragments other than H, sooner than it returns to the gas. Otherwise, where no form stays the surface is taken to be clean, though a few molecules may still break there, and where only another form does, whose layer wasn't calculated, the precursor has no rate. A layer is full by our own cut-off on what a further molecule gains, and a missing molecule's site is as it was before the inhibitor came. Further bonds, cross-links and reactions of a molecule's leftover ligands are left out, and only a few sorts of loss were searched. A form that has given off a by-product is assumed not to return, though on a hydroxylated oxide it might, by taking a neighbouring OH's proton.", "the_inhibitor's_fate": {"Ru(0001)": {"note": "These leave out a possible way of decomposing, which wasn't searched.", "r²SCAN+rVV10": ["thins or decomposes", "thins or decomposes", "thins or decomposes"], "rev-vdW-DF2": ["thins or decomposes", "thins or decomposes", "thins or decomposes"], "optB88-vdW": ["thins or decomposes", "thins or decomposes", "thins or decomposes"]}, "SiO₂": {"r²SCAN+rVV10": ["stays", "stays", "is thinned by heat"], "rev-vdW-DF2": ["stays", "stays", "is thinned by heat"], "optB88-vdW": ["stays", "stays", "is thinned by heat"], "HSE06-D3(BJ)": ["stays", "stays", "is thinned by heat"], "ωB97M-V": ["stays", "stays", "is thinned by heat"]}}, "log10_of_the_precursor's_uptake_on_Ru(0001)_over_that_on_SiO₂": {"without the inhibitor": {"r²SCAN+rVV10": [1.7, 2.8, 3.5], "rev-vdW-DF2": [2.9, 3.8, 4.4], "optB88-vdW": [0.2, 1.2, 2.2], "spread": [2.7, 2.6, 2.2]}}, "at_250_C": {"the inhibitor": "By r²SCAN+rVV10, on Ru(0001) the inhibitor thins or decomposes, and on SiO₂ it stays. On Ru(0001) heat breaks up a better-held molecule of the layer in very roughly 10^-11 s (C₅H₁₄NSi* → CH₂* + C₄H₁₂NSi*, -0.7 eV), though its fragments may rejoin. What that leaves can differ from the calculated gap. On Ru(0001) H₂O removes a better-held molecule of the layer in about 10^1 s (C₅H₁₄NSi* + H₂O → SiMe₃(NMe₂) + OH*, +0.9 eV), which may only thin it, as it's crowded. What that leaves can differ from the calculated gap. On SiO₂ the inhibitor's own barrier is rough, as its top is no saddle. On SiO₂ heat removes a better-held molecule of the layer in very roughly 10^1 s (C₃H₉OSi* + H* → C₃H₁₀OSi, +2.2 eV), but that uses up the acidic H, and so only thins it. What that leaves can differ from the calculated gap. On SiO₂ one more molecule would still lower the free energy, by about 0.5 eV. On SiO₂ our full layer is denser than most measured trimethylsilyl layers on silica, so a real one may block far less. The film's own surface is like SiO₂, so in this model further doses of the inhibitor would fare on the film as they do there.", "without the inhibitor": "By r²SCAN+rVV10, on Ru(0001) the precursor is taken up by reacting (SiH(NMe₂)₃ → Si(NMe₂)₃* + H*), at about 10^4 s⁻¹. On Ru(0001) DFT didn't search for a barrier on the way to that path's start, so the rate may be too high. On SiO₂ the precursor is taken up by reacting (O–H* + SiH(NMe₂)₃ → O–SiH(NMe₂)₂* + HNMe₂), at about 10^1 s⁻¹. Its calculated uptake is at least tenfold faster on Ru(0001) by all 3 methods. It's over 1 s⁻¹ on both by all 3 methods."}}, "run_times": {"about": "Measured hours of all the calculations that this pair draws on, most of which other records share. A card is a GPU.", "programs": ["dft", "dft", "PET-MAD-S 1.6.0", "simple-dftd3 1.7"], "r²SCAN+rVV10": {"core_hours": 1651.24}, "rev-vdW-DF2": {"core_hours": 139.76}, "optB88-vdW": {"core_hours": 159.32}, "HSE06-D3(BJ)": {"core_hours": 24.04, "card_hours": 0.18}, "ωB97M-V": {"core_hours": 51.27, "card_hours": 0.34}, "searches, and other runs": {"core_hours": 555.1, "card_hours": 0.21}}}